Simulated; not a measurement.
{"material": "amorphous Ti₅₁Nb₃₂Ta₁₇ oxide", "nominal_atomic_percent": {"Nb": 9.86, "O": 69.18, "Ta": 5.24, "Ti": 15.72}, "how_its_cells_were_made": "The learned potential PET-MAD-S 1.6 cooled 6 melts of about 101 atoms (starting temperature 3200 to 3700 K) at 71 to 81 K/ps, with its pressure corrected to DFT's, to 45% of their starting temperature, and then to 300 K in a few ps. VASP, in r²SCAN+rVV10 without spin, then relaxed each glass's atoms and volume at 0 K. Springs kept the hot anions from pairing. So fast a quench leaves more disorder than a real glass has, and the composition may really crystallise or unmix.", "cell": "Number 2 of 6. One cell's values scatter about the glass's.", "atoms_in_the_cell": {"Nb": 10, "O": 67, "Ta": 4, "Ti": 16}, "structure": {"method": "A learned potential's quench, last relaxed in r²SCAN+rVV10 by our DFT code.", "cubic_cell_side_angstrom": 10.707, "positions_angstrom": {"Nb": [[5.36, 1.43, 2.14], [2.33, 0.6, 2.89], [7.94, 7.48, 4.89], [7.84, 4.27, 6.19], [1.16, 4.78, 0.67], [5.73, 10.07, 6.65], [7.47, 4.07, 0.27], [5.75, 6.29, 2.08], [0.86, 9.72, 0.15], [7.5, 7.24, 8.97]], "O": [[0.97, 2.67, 0.79], [9.05, 3.42, 1.55], [4.41, 8.63, 9.83], [8.16, 5.4, 9.73], [6.31, 6.55, 4.07], [0.99, 7.55, 3.05], [7.49, 5.33, 1.91], [8.91, 0.72, 1.53], [5.92, 4.64, 5.66], [6.41, 2.72, 1.37], [1.48, 8.61, 9.36], [1.95, 10.22, 4.33], [5.92, 8.16, 2.13], [6.2, 3.48, 9.52], [10.57, 0.47, 10.09], [4.08, 10.44, 2.76], [5.51, 0.16, 0.6], [3.01, 4.08, 10.44], [2.12, 0.7, 6.72], [8.23, 3.79, 4.48], [5.41, 2.17, 3.97], [10.63, 4.38, 9.95], [9.39, 7.31, 8.53], [2.02, 4.87, 2.41], [3.71, 3.87, 5.14], [4.43, 3.69, 7.86], [3.5, 6.38, 9.03], [7.32, 7.98, 10.49], [1.51, 2.38, 8.88], [8.5, 2.56, 10.03], [2.62, 0.2, 10.36], [4.98, 1.32, 6.65], [6.59, 10.71, 3.04], [4.4, 6.9, 6.36], [6.53, 8.94, 5.06], [9.37, 4.31, 7.3], [9.14, 6.37, 3.82], [3.9, 7.82, 3.79], [10.71, 4.12, 3.81], [1.57, 6.4, 0.05], [6.91, 2.82, 6.94], [10.22, 9.68, 7.7], [5.87, 6.13, 8.6], [2.51, 5.88, 4.63], [0.74, 6.21, 7.85], [7.54, 0.12, 6.67], [4.21, 1.77, 9.52], [10.09, 1.53, 6.79], [4.04, 9.4, 7.49], [4.52, 5.26, 3.07], [10.26, 5.7, 1.65], [2.04, 2.23, 3.78], [1.28, 3.6, 6.14], [1.64, 8.47, 6.49], [8.65, 8.62, 3.02], [0.88, 0.2, 1.81], [3.57, 1.87, 1.64], [9.13, 8.64, 5.69], [3.85, 6.77, 1.3], [7.82, 6.26, 6.34], [2.33, 8.83, 1.12], [5.67, 5.2, 0.36], [5.93, 0.24, 8.63], [6.4, 8.45, 7.74], [10.29, 8.56, 0.84], [4.45, 10.09, 5.2], [9.33, 0.26, 4.4]], "Ta": [[1.82, 4.04, 4.39], [9.83, 1.9, 0.42], [4.55, 4.75, 9.39], [9.31, 10.57, 6.3]], "Ti": [[5.64, 2.1, 8.34], [0.5, 8.08, 7.86], [10.09, 7.42, 2.34], [5.22, 9.16, 3.55], [4.55, 10.54, 9.92], [4.6, 5.75, 4.92], [2.66, 6.75, 2.94], [10.02, 5.43, 8.59], [5.15, 2.87, 5.58], [2.51, 2.08, 10.35], [9.18, 4.61, 3.02], [2.69, 9.86, 6.02], [8.39, 10.42, 2.96], [3.04, 7.66, 10.63], [4.61, 7.55, 7.99], [1.06, 2.1, 7.15]]}}, "density": {"method": "The volume that VASP's r²SCAN+rVV10 gave after the learned potential's quench.", "known_error": "It was 4% from the measured density (root mean square) in 45 oxide glasses and dense films.", "g_per_cm3": 4.72}, "thermal_conductivity": {"method": "Calculated by the harmonic theory of Allen and Feldman, in r²SCAN+rVV10 without spin, by our plane-wave PAW DFT code. That relaxed the cell's atoms again at its volume, to 0.003 eV/Å, and found its force constants by perturbation theory, at 500 eV and Γ. They were interpolated to 4×4×4 wavevectors, with the long-ranged forces of the Born charges. A mode's diffusivity sums its couplings to the others by the heat flux, and we gave that sum's delta function a Gaussian's standard deviation of 1.2 meV, which is four spacings of the lower half of the modes. The modes have Bose–Einstein statistics, and the structure is frozen at every temperature. Anharmonicity, the long free paths of sound waves, any electrons' heat and a film's interfaces are left out.", "known_error": "It usually reads low, and it failed its check on films. For about 55 bulk oxide glasses at room temperature, it gave a median 0.8 of the measured value, and 0.65 to 1.1 for eight in ten. About a quarter of those were measured as diffusivities, which we multiplied by our own heat capacities. For 19 oxide and nitride films the median was 0.8 too, but that range was 0.5 to 1.6, and it predicted the changes between one laboratory's films no better than assuming none. In–Zn and In–Ga–Zn oxides read 0.45 to 0.75, and no oxide of Hf or Zr could be checked. Other temperatures are nearly unchecked, and the cold values can be much lower still, as Si₃N₄'s was at 100 K.", "at_300_k_w_per_m_k": 0.879, "along_x_y_and_z_at_300_k_w_per_m_k": [0.836, 0.95, 0.852], "by_temperature_w_per_m_k": {"100 K": 0.415, "150 K": 0.591, "200 K": 0.719, "250 K": 0.812, "300 K": 0.879, "400 K": 0.966, "500 K": 1.02, "600 K": 1.05}}, "dielectric_response": {"method": "Perturbation theory in r²SCAN+rVV10 by our DFT code, on a shifted 2×2×2 mesh, with the ions' part from the harmonic modes at Γ. One soft mode can dominate that part in a cell.", "known_error": "These weren't themselves checked against measurements. In 356 oxide cells both constants were a median 2% above those of a method in VASP, whose static constant erred by about 25% against measured oxides. That one was 1.6 to 1.8 times too high for five of nine films with much La or Zr, and only 0.4 to 0.6 of the four highest measured constants, those of Nb₂O₅, SrTa₂O₆, LaLuO₃ and a bismuth borate.", "electronic_dielectric_constant": 5.06, "static_dielectric_constant": 28.5, "mean_born_charges_e": {"Nb": 6.39, "O": -2.62, "Ta": 6.78, "Ti": 5.27}}, "run_times": ["r²SCAN+rVV10 relaxation, perturbation theory with a field and Allen–Feldman sums in our DFT code (97 atoms): 589 s on 16 vCPUs (AMD EPYC)."]}